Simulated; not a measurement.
{"formula": "CaMgSi", "space_group": "Pnma", "property": "the elastic constants, and the bulk, shear and Young's moduli, in a hybrid", "method": {"name": "small strains in a hybrid, starting from the crystal as relaxed in r²SCAN0", "program": "dft", "run_in": "r²SCAN0", "as_run": ["The DFT code strained the relaxed crystal in r²SCAN0. Its stresses aren't corrected for its coarse k-mesh, since r²SCAN's gap is so narrow that a strain may close it."], "in_general": "The crystal is strained slightly along each independent direction, in the hybrid that relaxed it and its own magnetic order. Each cell's atoms are relaxed on a coarse k-mesh, and r²SCAN's change of stress on a fine one corrects for that, except in a magnetic or correlated insulator, or where a strain nearly closes r²SCAN's gap. The moduli are Hill's means at 0 K. The DFT code relaxes the crystal and each strained cell's atoms, and gives the stresses. Our own scripts combine them and fit the constants."}, "caution": "Some of these results are doubtful; see the notes after them.", "structure": {"cell": {"a": 7.469, "b": 4.431, "c": 8.259}, "sites": [["Ca", "4c", 0.0186, 0.25, 0.1816], ["Mg", "4c", 0.1437, 0.25, 0.5642], ["Si", "4c", 0.2716, 0.25, 0.8865]], "relaxed_in": "r²SCAN0", "starting_structure": "a measured one from the Crystallography Open Database"}, "values": {"bulk_modulus_in_GPa": 55, "shear_modulus_in_GPa": 46, "Young's_modulus_in_GPa": 108}, "notes_on_the_results": {"notes": ["The DFT code strained the relaxed crystal in r²SCAN0. Its stresses aren't corrected for its coarse k-mesh, since r²SCAN's gap is so narrow that a strain may close it.", "Elastic constants in GPa (atoms relaxed under strains of about 1%, x along a and y in the plane of a and b): C₁₁ = 120, C₁₂ = 18.8, C₁₃ = 21.0, C₂₂ = 124, C₂₃ = 37.1, C₃₃ = 95.2, C₄₄ = 55.3, C₅₅ = 43.3, C₆₆ = 46.6.", "A polycrystal, by Hill's mean: bulk modulus 54.6 GPa, shear modulus 45.9 GPa, Young's modulus 108 GPa, Poisson's ratio 0.17."]}, "run_times": {"this_calculation": ["r²SCAN0 relaxation in a fixed cell for the elastic constants, 7 runs (12 atoms, 45 k-points, 3 steps): 21 to 50 s each on 16 vCPUs, summing to 4.0 min."]}}